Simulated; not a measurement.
{"formula": "ZrCu6Zn6", "space_group": "Immm", "property": "optical response and colour of a metal", "method": {"name": "r²SCAN", "program": "dft", "known_error": "In our tests on 21 metals, its reflectance near 633 nm missed the measured one by 4 percentage points in the median, but by 19 to 28 in copper, TiN and AuAl₂, and in an earlier test by 38 in VN."}, "notes": ["The spectrum is that of independent particles, without local fields or spin–orbit coupling. The free electrons' damping isn't calculated, but taken as 0.1 eV. The transitions between bands are smeared by 0.1 eV, and their lifetimes, which would smooth peaks and dips, are left out.", "A reflectance is a flat surface's at normal incidence, and the colour is that of its mirror reflection in daylight. They and ε are means over polarisations. The film is free-standing and has that mean ε, and the sunlight is AM1.5G. The sphere is far smaller than the wavelength, and a value for a range is a mean over photon energy.", "r²SCAN puts the filled d bands of Cu too high, so any transitions from them begin too low, in a true metal by some tenths of an eV.", "The lowest plasmon is taken as the first energy at which ε₁ rises through zero with an ε₂ under 2, or under 5 if that zero is sharp. The strongest peak of energy loss can lie far higher. Over 8 eV ε₁ often grazes zero, so the plasmon can be many eV wide, and another zero could have counted. Its energy hasn't been tested against measurement."], "structure": {"cell": {"a": 4.842, "b": 8.423, "c": 8.557}, "sites": [["Zr", "2a", 0, 0, 0], ["Cu", "4h", 0, 0.2786, 0.5], ["Cu", "8k", 0.25, 0.25, 0.25], ["Zn", "4g", 0, 0.3437, 0], ["Zn", "4i", 0, 0, 0.3484], ["Zn", "4j", 0.5, 0, 0.1992]], "relaxed_in": "r²SCAN", "starting_structure": "a calculated one from the Alexandria database"}, "values": {"unscreened_plasma_energy_of_free_electrons_eV": 4.48, "least_unscreened_plasma_energy_over_polarisations_eV": 4.22, "polarisation_of_plasmon_and_onset": "along a", "lowest_plasmon_eV": 13.52, "interband_onset_eV": null, "reflectance_percent": {"450 nm": 55, "550 nm": 66, "633 nm": 70, "650 nm": 71}, "permittivity_at_633_nm": {"ε1": -13, "ε2": 15}, "interband_ε2": {"0.5 eV": 148, "0.75 eV": 99, "1 eV": 51, "1.25 eV": 33, "1.5 eV": 22, "2 eV": 15, "3 eV": 10, "5 eV": 6.9}, "plasmonic_quality_−ε1/ε2_at_633_nm": 0.88, "colour_CIELAB": {"L*": 85, "a*": 1, "b*": 10, "C*": 10}, "sunlight_absorbed_by_an_opaque_piece_percent": 28, "daylight_through_a_10_nm_film_percent": 31, "width_of_hyperbolic_range_eV": 0.0, "absorption_of_a_small_sphere_in_water_um2_per_um3": {"400 to 700 nm": 21, "700 to 1350 nm": 3.0}, "mean_interband_ε2_from_800_to_2500_nm": 64}, "ground_state": {"method": "r²SCAN", "program": "dft", "energy_above_hull_meV_per_atom": 12, "magnetic_order": "none"}, "notes_on_the_results": {"notes": ["The free electrons' plasma energy is 4.48 eV (4.9 along a, 4.2 along b and 4.3 along c). The plasmon is given for light polarised along a, where the crystal conducts best. With the transitions between bands, the lowest plasmon lies at 13.52 eV, where that polarisation's ε₁ rises through zero and ε₂, with the free electrons' part, is 1.1.", "For light polarised along a, the ε₂ of the transitions between bands is already over 1 at 0.3 eV, the lowest energy that is looked at, so no onset is given. A clear window, in which it stays under 1 just above the plasmon, is looked for only where the plasmon lies under 5 eV.", "At 633 nm, depending on the polarisation, it reflects 71% along a, 75% along b and 65% along c, a contrast of 10 points.", "The absorption of a small sphere of it in water has no strong, clear peak between 0.5 and 5 eV, but rises to 78 μm² per μm³ by 5 eV. The sphere's plasmon needs ε₁ near −3.5 and a small ε₂."]}, "run_times": {"this_property": ["r²SCAN single point with independent-particle optics (13 atoms, 375 k-points, 161 bands, k·p interpolation between the k-points): 2.7 min on 4 vCPUs (AMD EPYC)."]}}